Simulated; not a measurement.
{"formula": "Ni4GeSi3", "space_group": "P2_1/m", "property": "dilute substitutional solute", "of": {"solute": "Ca"}, "method": {"name": "r²SCAN supercell, relaxed in a fixed cell and corrected for its strain", "program": "dft", "known_error": "In pure non-magnetic metals, plain r²SCAN missed 22 measured heats of solution by 0.13 eV on average and up to 0.5, 32 changes of volume by 0.6 Å³ and up to 3.8, with transition metals' the worst, and 18 bindings with a vacancy by 0.07 eV and up to 0.2, and all three heats at saturation were 0.3 to 0.7 eV too high; no compound was checked."}, "notes": ["One atom of Ca took the place of one of Si or Ge or Ni in a supercell of 96 atoms that repeats every 10.4 Å, and the atoms were relaxed in the fixed cell. Each of eight unlike sites was calculated.", "No site between the atoms was calculated. Each relaxation kept its starting symmetry, so a lower form with less would have been missed. Zero-point motion and the entropy of vibrations are left out.", "An element's sites are numbered in the order in which the structure lists them."], "values": {"replaces": "Si", "site": ["Si", "2e", 0.183, 0.25, 0.7939], "heat_of_solution_from_its_element_eV": 0.83, "chemical_potential_of_the_replaced_atom_for_that_heat_from_its_element_eV": -0.31, "heat_of_solution_at_saturation_eV": 2.51, "change_of_volume_Å3_per_solute_atom": 11.6}, "structure": {"cell": {"a": 5.175, "b": 3.358, "c": 11.275, "beta": 90.07}, "sites": [["Ni", "2e", 0.0057, 0.25, 0.0925], ["Ni", "2e", 0.0125, 0.25, 0.592], ["Ni", "2e", 0.4964, 0.25, 0.6533], ["Ni", "2e", 0.5126, 0.25, 0.1521], ["Ge", "2e", 0.1838, 0.25, 0.2921], ["Si", "2e", 0.183, 0.25, 0.7939], ["Si", "2e", 0.6801, 0.25, 0.9586], ["Si", "2e", 0.6818, 0.25, 0.4604]], "relaxed_in": "r²SCAN", "starting_structure": "an ordered model of a disordered alloy, made by putting other elements into a structure from the Materials Project or the Crystallography Open Database and relaxing it with the learned potential PET-OMat"}, "ground_state": {"method": "r²SCAN", "program": "dft", "energy_above_hull_meV_per_atom": 23, "magnetic_order": "none"}, "notes_on_the_results": {"notes": ["Its heat of solution on Si1 is 0.83 eV, counted from fcc Ca (space group Fm-3m). That is for the growth of the host that favours the solute most, with a chemical potential, counted from the element at 0 K, of −0.31 eV for Si, in equilibrium with elemental Ge and solid Ni₂Si from the Materials Project. It would be 0.98 eV on Si2, 0.99 eV on Ge, 1.23 eV on Si3, 2.67 eV on Ni3, 3.31 eV on Ni1, 3.35 eV on Ni2 and 3.45 eV on Ni4, in the growth that favours each. At saturation the heat on Si1 is 2.51 eV, with chemical potentials, counted from the elements at 0 K, of −1.68 eV for Ca and −0.31 eV for Si, in equilibrium with solid Ni₂Si from the Materials Project, solid NiSi from the Materials Project and solid CaGe₂ from the Materials Project. The higher that is, the less dissolves. The host lies 23 meV per atom above its competing phases, which set the chemical potentials. Its own atoms' are on average that much higher, and one element's may be several times that, which would shift the heats.", "Relaxing moves the nearest atoms: 6 Ni by 0.09 to 0.35 Å outwards; 2 Ge by 0.06 Å outwards on average. By the cell's stress and the host's bulk modulus, each atom of Ca would swell the crystal by 11.6 Å³, or 95% of a mean atom's volume. For the fixed cell's strain, 0.04 eV has been taken off its energy there. For so large a misfit, larger cells changed the heats by up to 0.2 eV in our tests. No moment was put on the solute."]}, "run_times": {"this_property": ["Choice of a supercell: 2 s on 16 vCPUs (Intel Xeon).", "r²SCAN single point, 19 runs: from 26 s (16 atoms, 864 k-points) to 8.8 min (96 atoms, 144 k-points) on 16 vCPUs (AMD EPYC), summing to 99 min.", "r²SCAN relaxation in a fixed cell, 16 runs (96 atoms, 3×3×3 k-mesh): from 2.7 min (5 steps) to 6.8 min (12 steps) on 16 vCPUs (AMD EPYC), summing to 58 min.", "Together these used 42 vCPU-hours.", "Its runs, timed or not, include those on the perfect crystal, but not any shared ones behind its elements' energies and its competing phases."]}}